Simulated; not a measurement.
{"formula": "Pr2Be2GeO7", "space_group": "P-42_1m", "property": "refractive index and optical absorption", "method": {"name": "r²SCAN by independent particles, moved to HSE06's gap, without excitons, local fields, phonons or spin–orbit coupling", "program": "our DFT code"}, "notes": ["The 4f electrons of Pr are held in the core, so every transition from or to them is missing, and the real crystal can absorb light below these onsets.", "The onsets share the error of HSE06's gap. In our tests on 19 crystals other than halides to which it gave over 6 eV, HSE06 missed the measured gap, mostly an edge of absorption, by 0.65 eV on average, and was usually too narrow.", "The remaining notes are on the crystal's structure and ground state.", "Pr is calculated as trivalent, with its 4f electrons held in the core, so their moment and levels are left out. Its PAW file is pslibrary's, regenerated with an added f projector that was set by agreement with VASP.", "Pr's filled 4f level can really lie above the anions' bands, and narrow the gap greatly.", "The gap in r²SCAN is usually too narrow, unless a real 4f level lies inside it."], "values": {"refractive_index_at_long_wavelengths": 1.86, "electronic_permittivity": 3.44, "refractive_index_at_589_nm": 1.88, "refractive_index_at_589_nm_by_polarisation": {"across c": 1.89, "along c": 1.86}, "birefringence_at_long_wavelengths": 0.033, "birefringence_at_589_nm": 0.035, "abbe_number": 53, "onset_of_direct_absorption_at_1_per_μm_eV": 6.28, "onset_above_band_gap_eV": 0.19, "onset_of_direct_absorption_at_10_per_μm_eV": 6.8, "direct_absorption_at_589_nm_per_μm": 0, "efficiency_of_an_ideal_solar_cell_0.5_μm_thick_by_direct_absorption_percent": 0.0}, "structure": {"cell": {"a": 7.627, "c": 4.925}, "sites": [["Pr", "4e", 0.1597, 0.6597, 0.4956], ["Be", "4e", 0.367, 0.867, 0.0392], ["Ge", "2a", 0, 0, 0], ["O", "2c", 0, 0.5, 0.8324], ["O", "4e", 0.3583, 0.8583, 0.7196], ["O", "8f", 0.0769, 0.1732, 0.7987]], "relaxed_in": "r²SCAN", "starting_structure": "a measured one from the Crystallography Open Database"}, "ground_state": {"method": "r²SCAN", "program": "our DFT code", "energy_above_hull_meV_per_atom": 0, "magnetic_order_without_4f_moments": "none"}, "notes_on_the_results": {"notes": ["Every transition is moved up by 1.06 eV, which makes the least direct gap 6.09 eV, as in HSE06. That is also its band gap.", "The transition across r²SCAN's least direct gap, at Γ, is forbidden or nearly so: its Kane energy 2|p|²/m is under 0.01 eV. The first transition at that point whose mean Kane energy is 1 eV or more lies 0.17 eV higher.", "Some polarisation reaches 1 per μm at 6.26 eV, and at 6.52 eV all of them do, a spread of 0.25 eV. By axis, it is first reached at 6.26 eV across c and 6.52 eV along c.", "Up to 13 eV, the mean ε₂, smoothed, has peaks of 2.7 at 7.6 eV and 6.3 at 9.9 eV."], "on_the_method": {"known_error": "We have no test with 4f electrons held in the core, and in our tests on 54 other crystals with direct gaps over 1.2 eV, it missed the refractive index measured below the gap by 3% on average."}}, "run_times": {"this_property": ["Our DFT code, HSE06 single point with band energies (24 atoms, 16 k-points, bands at 1 k-point): 40 s on 16 vCPUs (AMD EPYC).", "Our DFT code, r²SCAN single point with independent-particle optics, 2 runs (24 atoms, 54 k-points): 29 s (1 k-point for the optics, 63 empty bands) and 5.9 min (86 empty bands) on 4 vCPUs (AMD EPYC).", "Together these used 36 vCPU-minutes."]}}